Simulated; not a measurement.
{"series": "B on Mo's site in different crystals", "what_changes": "the host, in order of its band gap", "about": "These values are gathered from the members' own records, and the series may have further members that aren't given here. A pair of members is compared in the methods that have both. The methods disagree on it if two put it in opposite orders, each by more than any stated margin, and it's otherwise too close to tell if one is within that margin. Signs are counted likewise. A percentage is null where the mean size is within the margin. Agreement between methods doesn't show that they're right.", "quantities": [{"quantity": "the donor level, at which it stops being positive, in eV below the conduction-band bottom", "methods_and_checks": ["Each member is one guest atom in a supercell at one k-point, corrected for the cell's size, and usually by a larger cell in r²SCAN, which in narrow gaps has four. With VASP its structures were searched for in PBEsol and relaxed in r²SCAN, with rVV10 where that is named. The hybrids HSE06 and DD-RSH-CAM, in our DFT code, start mainly from those and from each other's, and r²SCAN's levels are set against HSE06's band edges, so the three aren't independent. Spin–orbit coupling is left out. Where an element has several sites, members may be on different ones. A value that isn't settled is left out, and the members' own records have further doubts. On 104 measured levels r²SCAN was 14% of the gap off on average, which passed our mark. It missed on 3d metals on a site and in Ge. On 105 measured levels HSE06 was 13% of the gap off on average, which passed our mark. It missed on 3d metals on a site, on interstitials and in Ge. On 98 measured levels DD-RSH-CAM was 16% of the gap off on average, which passed our mark. It missed on 3d metals on a site, on interstitials, in Ge, on single acceptors, on interstitial hydrogen and on 3d metals. The tests of the method as it's run here weren't blind: the calculation, and our rules for which values count, were refined after results on those cases had been seen, though nothing was fitted to them. In earlier blind tests against measurement, all three passed our mark on hydrogen and missed it on single donors, and r²SCAN passed it on 3d metals and missed it on single acceptors. A level in the gap is never negative, so the tally of signs says nothing here."], "members": [{"member": "MoTe2 (P6_3/mmc)", "note": "It isn't settled in HSE06 and DD-RSH-CAM.", "r²SCAN+rVV10": 1.07}, {"member": "MoSe2 (P6_3/mmc)", "note": "It has no larger supercell.", "r²SCAN+rVV10": 1.29, "HSE06": 1.33, "DD-RSH-CAM": 1.3}, {"member": "MoS2 (P6_3/mmc)", "note": "None was found in each method."}, {"member": "MoS2 (R3m)", "note": "None was found in each method."}, {"member": "MoO3 (Pnma)", "note": "It isn't settled in DD-RSH-CAM.", "r²SCAN+rVV10": 1.25, "HSE06": 1.24}], "agreement": {"margin": 0.05, "all methods": {"on_each_member's_sign": {"agree": 2, "disagree": 0}, "on_each_pair's_order": {"agree": 0, "disagree": 0, "too_close_to_tell": 1}}, "HSE06 against r²SCAN+rVV10": {"on_each_member's_sign": {"agree": 2, "disagree": 0}, "on_each_pair's_order": {"agree": 0, "disagree": 0, "too_close_to_tell": 1}, "mean_difference": 0.015, "mean_absolute_difference_as_percent_of_the_mean_size": 2.0, "mean_absolute_difference_in_changes_between_members_as_percent_of_their_mean_size": null}}}, {"quantity": "the acceptor level, at which it turns negative, in eV above the valence-band top", "methods_and_checks": ["Each member is one guest atom in a supercell at one k-point, corrected for the cell's size, and usually by a larger cell in r²SCAN, which in narrow gaps has four. With VASP its structures were searched for in PBEsol and relaxed in r²SCAN, with rVV10 where that is named. The hybrids HSE06 and DD-RSH-CAM, in our DFT code, start mainly from those and from each other's, and r²SCAN's levels are set against HSE06's band edges, so the three aren't independent. Spin–orbit coupling is left out. Where an element has several sites, members may be on different ones. A value that isn't settled is left out, and the members' own records have further doubts. On 104 measured levels r²SCAN was 14% of the gap off on average, which passed our mark. It missed on 3d metals on a site and in Ge. On 105 measured levels HSE06 was 13% of the gap off on average, which passed our mark. It missed on 3d metals on a site, on interstitials and in Ge. On 98 measured levels DD-RSH-CAM was 16% of the gap off on average, which passed our mark. It missed on 3d metals on a site, on interstitials, in Ge, on single acceptors, on interstitial hydrogen and on 3d metals. The tests of the method as it's run here weren't blind: the calculation, and our rules for which values count, were refined after results on those cases had been seen, though nothing was fitted to them. In earlier blind tests against measurement, all three passed our mark on hydrogen and missed it on single donors, and r²SCAN passed it on 3d metals and missed it on single acceptors. A level in the gap is never negative, so the tally of signs says nothing here."], "members": [{"member": "MoTe2 (P6_3/mmc)", "note": "It isn't settled in HSE06 and DD-RSH-CAM.", "r²SCAN+rVV10": 0.59}, {"member": "MoSe2 (P6_3/mmc)", "note": "It has no larger supercell.", "r²SCAN+rVV10": 0.54, "HSE06": 0.44, "DD-RSH-CAM": 0.43}, {"member": "MoS2 (P6_3/mmc)", "r²SCAN+rVV10": 0.38, "HSE06": 0.19, "DD-RSH-CAM": 0.24}, {"member": "MoS2 (R3m)", "r²SCAN+rVV10": 0.34, "HSE06": 0.16, "DD-RSH-CAM": 0.22}, {"member": "MoO3 (Pnma)", "note": "It isn't settled in DD-RSH-CAM.", "r²SCAN+rVV10": 2.46, "HSE06": 2.78}], "agreement": {"margin": 0.05, "all methods": {"on_each_member's_sign": {"agree": 4, "disagree": 0}, "on_each_pair's_order": {"agree": 5, "disagree": 0, "too_close_to_tell": 1}}, "HSE06 against r²SCAN+rVV10": {"on_each_member's_sign": {"agree": 4, "disagree": 0}, "on_each_pair's_order": {"agree": 5, "disagree": 0, "too_close_to_tell": 1}, "mean_difference": -0.0375, "mean_absolute_difference_as_percent_of_the_mean_size": 21.2, "mean_absolute_difference_in_changes_between_members_as_percent_of_their_mean_size": 24.7}, "DD-RSH-CAM against r²SCAN+rVV10": {"on_each_member's_sign": {"agree": 3, "disagree": 0}, "on_each_pair's_order": {"agree": 2, "disagree": 0, "too_close_to_tell": 1}, "mean_difference": -0.123, "mean_absolute_difference_as_percent_of_the_mean_size": 29.4, "mean_absolute_difference_in_changes_between_members_as_percent_of_their_mean_size": 15.0}}}, {"quantity": "formation energy from the elements at 0 K, with the Fermi level in mid-gap, in eV", "methods_and_checks": ["The guest comes from its element at 0 K, and any atom that it replaces returns to its own, so no compound limits their chemical potentials. The Fermi level is in the middle of HSE06's gap, and each method has its own lowest charge there. The elements have r²SCAN's structures and magnetic orders in each method, but for weak moments and moves worth under 0.05 eV, and any change that r²SCAN found in a larger supercell is added in each. Unless it's noted otherwise, the r²SCAN and rev-vdW-DF2 values are VASP's, shifted by our DFT code's difference from it on single points in r²SCAN. The HSE06 value comes from the same code and supercells as its levels, with no dispersion forces. The rev-vdW-DF2 value comes from single points in VASP on r²SCAN's structures and spins, at each charge within 0.5 eV of the lowest in r²SCAN. HSE06's and rev-vdW-DF2's formation energies haven't been checked against measurements."], "members": [{"member": "MoTe2 (P6_3/mmc)", "r²SCAN+rVV10": 4.02, "rev-vdW-DF2": 3.9}, {"member": "MoSe2 (P6_3/mmc)", "note": "HSE06's value rests on elemental Mo, and a hybrid is poorly suited to a metal with partly filled d bands. It has no larger supercell.", "r²SCAN+rVV10": 4.8, "HSE06": 4.83, "rev-vdW-DF2": 4.62}, {"member": "MoS2 (P6_3/mmc)", "note": "HSE06's value rests on elemental Mo, and a hybrid is poorly suited to a metal with partly filled d bands.", "r²SCAN+rVV10": 5.01, "HSE06": 5.14, "rev-vdW-DF2": 4.76}, {"member": "MoS2 (R3m)", "note": "HSE06's value rests on elemental Mo, and a hybrid is poorly suited to a metal with partly filled d bands.", "r²SCAN+rVV10": 4.96, "HSE06": 5.11, "rev-vdW-DF2": 4.69}, {"member": "MoO3 (Pnma)", "note": "HSE06's value rests on elemental Mo, and a hybrid is poorly suited to a metal with partly filled d bands. The shift of VASP's values is 0.27 eV downwards.", "r²SCAN+rVV10": 3.91, "HSE06": 3.24, "rev-vdW-DF2": 3.82}], "agreement": {"margin": 0.1, "all methods": {"on_each_member's_sign": {"agree": 5, "disagree": 0}, "on_each_pair's_order": {"agree": 7, "disagree": 0, "too_close_to_tell": 3}}, "rev-vdW-DF2 against r²SCAN+rVV10": {"on_each_member's_sign": {"agree": 5, "disagree": 0}, "on_each_pair's_order": {"agree": 7, "disagree": 0, "too_close_to_tell": 3}, "mean_difference": -0.182, "mean_absolute_difference_as_percent_of_the_mean_size": 4.0, "mean_absolute_difference_in_changes_between_members_as_percent_of_their_mean_size": 15.6}, "HSE06 against r²SCAN+rVV10": {"on_each_member's_sign": {"agree": 4, "disagree": 0}, "on_each_pair's_order": {"agree": 5, "disagree": 0, "too_close_to_tell": 1}, "mean_difference": -0.09, "mean_absolute_difference_as_percent_of_the_mean_size": 5.2, "mean_absolute_difference_in_changes_between_members_as_percent_of_their_mean_size": 74.0}}}]}